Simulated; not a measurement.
{"formula": "CaGeN2", "space_group": "I-42d", "property": "dielectric response", "method": {"name": "r²SCAN perturbation theory, at 0 K", "program": "dft", "known_error": "In our tests against measurements, in r²SCAN, electronic permittivities of main-group and closed-shell compounds were typically 4% too high (65 crystals), and static ones under 20 were 4% off (85, mostly measured at room temperature)."}, "notes": ["The indices and the reflectance, at normal incidence, hold well below the gap and above the vibrations, and the polarisability is by Clausius and Mossotti's relation. A single permittivity is a mean over directions, and the single index and the reflectance follow from the mean electronic permittivity. The principal indices are listed lowest first, and the birefringence is their spread.", "Tensors have x along a and y in the plane of a and b, and a Born tensor is that of the atom at its site's listed position, with a row for each direction of the field.", "The listed frequencies are harmonic, at Γ and transverse, with each degenerate set given once. Stability away from Γ wasn't calculated.", "The static permittivity is for a cell that keeps its shape, so it leaves out any part from a piezoelectric strain.", "The remaining notes are on the crystal's structure and ground state.", "A real form can lie above another if it is made at high pressure or temperature. DFT can also misrank two forms, as r²SCAN puts rutile above anatase, and hcp Co above bcc.", "The gap in r²SCAN is typically 20 to 30% too narrow, by our tests."], "caution": "The crystal's structure or ground state is in some doubt; see the notes after the results.", "values": {"static_permittivity": 14.7, "electronic_permittivity": 5.19, "ionic_permittivity": 9.55, "refractive_index": 2.28, "principal_refractive_indices": [2.23, 2.301, 2.301], "birefringence": 0.071, "reflectance_below_the_gap": 0.152, "electronic_polarisability_Å3_per_formula_unit": 7.31, "static_permittivity_tensor": [[11.7, 0, 0], [0, 11.7, 0], [0, 0, 20.8]], "electronic_permittivity_tensor": [[5.29, 0, 0], [0, 5.29, 0], [0, 0, 4.97]], "born_charges_e": [{"site": "Ca", "mean": 2.38, "tensor": [[2.44, -0.02, 0], [0.02, 2.44, 0], [0, 0, 2.25]]}, {"site": "Ge", "mean": 3.13, "tensor": [[3.31, -0.5, 0], [0.5, 3.31, 0], [0, 0, 2.75]]}, {"site": "N", "mean": -2.75, "tensor": [[-2.66, 0, 0], [0, -3.1, 0.32], [0, 0.63, -2.5]]}], "infrared_active_frequencies_cm-1": [145, 239, 262, 287, 303, 355, 559, 703, 752], "permittivity_that_each_adds": [3.7, 1.1, 0.0, 0.25, 0.61, 1.33, 2.01, 0.25, 0.3], "other_optical_frequencies_cm-1": [189, 304, 330, 541, 623, 785], "highest_polar_longitudinal_frequency_cm-1": 822}, "structure": {"cell": {"a": 5.419, "c": 7.157}, "sites": [["Ca", "4a", 0, 0, 0], ["Ge", "4b", 0, 0, 0.5], ["N", "8d", 0.3295, 0.25, 0.125]], "relaxed_in": "r²SCAN", "starting_structure": "a calculated one from the Materials Project"}, "ground_state": {"method": "r²SCAN", "program": "dft", "energy_above_hull_meV_per_atom": 7, "magnetic_order": "none"}, "notes_on_the_results": {"notes": ["Of the 9.55 that the ions add to the mean permittivity, 3.70 comes from the vibration at 145 cm⁻¹ (kinetic energy 71% Ca, 16% Ge and 13% N), 2.01 from that at 559 cm⁻¹ (78% N and 21% Ge) and 1.33 from that at 355 cm⁻¹ (73% N and 26% Ge). The polar vibrations' mean frequency, weighted by what each adds and taken over inverse squares, is 207 cm⁻¹.", "The lowest optical vibration's kinetic energy is 71% Ca, 16% Ge and 13% N, and the highest one's 100% N.", "The remaining notes are on the crystal's structure and ground state.", "The crystal lies 7 meV per atom above another structure of this formula, one from our own calculations in space group Pca2_1."]}, "run_times": {"this_property": ["r²SCAN DFPT Γ-point phonons, permittivity and Born charges with their ground state (8 atoms, 5×5×5 k-mesh, 5×5×5 k-mesh for the density and further k-points of its own for the field's response): 15 s on 16 vCPUs (AMD EPYC)."]}}